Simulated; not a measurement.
{"formula": "SrCuPu2N4", "space_group": "Cmcm", "property": "orbital make-up of the electronic states", "method": {"name": "r²SCAN, with Löwdin's projections of the states", "program": "our DFT code", "known_error": "In our tests on 61 crystals, our DFT code and VASP agreed within 0.05 eV on a centre and 1 point on a share nine times in ten, but another choice of orbitals often changes a share by 10 to 60% of itself, and typically moves a centre by 0.1 eV, or by 0.3 for an early metal's d and 0.7 for a metal's p."}, "notes": ["Our DFT code projects the states on free atoms' orbitals, made orthogonal by Löwdin's method, and our own script averages over energy, so counts and shares are approximate.", "A shell's centre is the mean energy of the middle 80% of its filled states, over all its element's atoms, and its marks are the means around their 10% and 90% points. Its count includes its share of the bonds, so a formally empty shell has one too.", "What a shell has below the lowest energy that is counted, as in the 2s bands of N, O and F, is left out, so its count can be short.", "Energies are from the Fermi level, and states are counted down to −12 eV. A shell may have gaps between its marks, so its centre is a mean and needn't be a level. Weight in a distant band can pull a mark far out, and the centre too.", "In reality the 5f states of Pu are much changed by spin–orbit coupling and by correlation, which are left out, so their figures are only a rough guide.", "Densities of states are of both spins, and are converged to about 5%, except beside narrow peaks and in dips. Those at the Fermi level are averaged over about 0.1 eV, so beside a steep edge they take in its tail.", "The rest of the states lies in shells that aren't named, such as most elements' outer s, or in no orbital, as between the atoms. Most metals' empty p shells aren't projected on, so their neighbours' counts and shares take in part of that weight.", "The empty d shell of Sr is projected on for the shares, and not for the counts.", "The d shells of Sr and Pu are wide enough to take in part of the neighbours' states, so their weight in the filled states and at the Fermi level can be too high.", "The remaining notes are on the crystal's structure and ground state.", "A partly filled 5f shell has several states in r²SCAN, and a calculation can end in one that is up to 0.1 eV per atom above the lowest, with another gap and another ranking of the magnetic orders. In our tests, r²SCAN's volumes for metals with moments on plutonium ran from 6% too small to 10% too large.", "The ground state's moments on plutonium are the spins alone, without the orbital moments that spin–orbit coupling brings. The real moments on plutonium, and their order, may be quite different, and in many such metals they vanish.", "DFT can miss strong correlation in the 5f bands of plutonium, so the real states at the Fermi level may be quite different.", "r²SCAN can give a metal moments that are too large, or that the real one lacks, and can choose the wrong order."], "caution": "The crystal's structure or ground state is in some doubt; see the notes after the results.", "structure": {"cell": {"a": 3.51, "b": 11.539, "c": 11.497}, "sites": [["Sr", "4c", 0, 0.0959, 0.25], ["Cu", "4c", 0, 0.8248, 0.25], ["Pu", "8f", 0, 0.3683, 0.0577], ["N", "4a", 0, 0, 0], ["N", "4c", 0, 0.4256, 0.25], ["N", "8f", 0, 0.2586, 0.6026]], "relaxed_in": "r²SCAN", "starting_structure": "a calculated one from the Alexandria database"}, "values": {"filled_shells": {"Cu 3d": {"electrons_per_atom": 9.4, "centre_eV": -3.12, "lower_mark_eV": -4.7, "upper_mark_eV": -1.3}, "Pu 6d": {"electrons_per_atom": 1.8, "centre_eV": -3.36, "lower_mark_eV": -5.2, "upper_mark_eV": -1.4}, "Pu 5f": {"electrons_per_atom": 4.9, "centre_eV": -1.51, "lower_mark_eV": -3.2, "upper_mark_eV": -0.5}, "N 2p": {"electrons_per_atom": 4.0, "centre_eV": -3.05, "lower_mark_eV": -4.9, "upper_mark_eV": -1.2}}, "states_at_the_fermi_level_per_eV_per_atom": 0.47, "mean_states_per_eV_per_atom_in_ranges_from_the_fermi_level": {"−1.5 to 0 eV": 0.83, "−0.3 to 0 eV": 0.38, "0 to 0.3 eV": 0.5, "0 to 1.5 eV": 0.59}, "shares_at_the_fermi_level_percent": {"Pu 5f": 72, "N 2p": 16, "Cu 3d": 5, "Pu 6d": 3, "Sr 4d": 2, "the rest": 2}, "states_at_the_fermi_level_per_eV_per_atom_of_its_element": {"Sr 4d": 0.064, "Cu 3d": 0.18, "Pu 6d": 0.059, "Pu 5f": 1.35, "N 2p": 0.15}}, "ground_state": {"method": "r²SCAN", "program": "our DFT code", "energy_above_hull_meV_per_atom": 3, "magnetic_order": "ferromagnetic", "kind_of_order_is_decided_in_this_method": false}, "notes_on_the_results": {"notes": ["Within 1.5 eV of the Fermi level the density of states, per eV and atom and averaged over about 0.1 eV, is highest (1.56) at −1.45 eV. Within 1.5 eV of the Fermi level it is lowest (0.26) at −0.35 eV.", "The remaining notes are on the crystal's structure and ground state.", "The magnetic order is undecided, since the lowest states are too close to rank with confidence.", "Spin–orbit coupling takes the ground state's density of states at the Fermi level from 0.47 to 0.33 per eV per atom."]}, "run_times": {"this_property": ["Our DFT code, r²SCAN single point with density of states, 2 runs (16 atoms, 363 k-points, 2,400-point k-mesh for the density of states, spin-polarised): 6.5 to 6.8 min each on 16 vCPUs (Intel Xeon).", "Of these, the runs added for the analysis of the shells (methods run: r²SCAN) used 1.7 vCPU-hours.", "Of these, the runs added for the analysis of the Fermi level (methods run: r²SCAN) used 1.8 vCPU-hours.", "A calculation may also rest on runs that weren't added for it."]}}